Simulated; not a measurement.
{"formula": "Gd2TiO5", "space_group": "P2_1/c", "property": "lattice thermal conductivity", "of": {"temperature_K": 600}, "method": {"name": "the phonons' Boltzmann equation with three-phonon, four-phonon and isotope scattering but none by spins, and wave-like tunnelling between branches, on forces from r²SCAN", "program": "The DFT code, phono3py 4.13 and FourPhonon 1.3, with our own scripts for the force constants", "known_error": "In our test of r²SCAN near 300 K on 7 crystals with such strongly damped phonons, it was typically a factor of 1.4 from the measured value, and mostly too low. None of those was a metal or a magnet, or held hydrogen."}, "notes": ["The crystal is taken as perfectly ordered, and any mixing of its elements on one kind of site, as in a solid solution, would usually lower the conductivity, and greatly if their masses differ widely.", "The conductivity is a mean over directions, for the perfect lattice as it is at 0 K, whether or not that survives to this temperature.", "The force constants were fitted to the forces in 70 randomly displaced supercells, with Born charges found by perturbation theory with PBEsol, on the crystal as relaxed in that.", "The forces are those of the antiferromagnetic state that was calculated, at 0 K. Heat that the spins carry is left out, and so is their scattering of phonons. That scattering would lower the lattice's part, above all where the spins are disordered. In our test at 300 K, MnF₂, MnO and MnTe, and NiO and Fe₂O₃ with a U, came out at 0.7 to 1.4 times their measured conductivities, but Cr₂O₃ at 3.4 times.", "The strongest bonds set the cubic forces' share, which says little of a loosely held atom.", "The carriers' medians are weighted by the heat that each mode carries, and that of the free path needn't be the product of the other two. These medians follow whichever modes still carry the heat, so more scattering can raise them.", "Branches are counted from the lowest at each wavevector.", "The phonons' mesh has 175 wavevectors, and a listed mode's share of the heat is that of all its equivalent wavevectors together. The modes nearest Γ also stand for the longer waves that the mesh misses, so their shares, and those of the lowest frequencies, depend on the mesh.", "Tunnelling between branches is in the conductivity, and is left out of the shares of the heat and of the medians.", "An element's sites are numbered in the order in which the structure lists them.", "The heat capacity and the diffusivity too are the vibrations' alone.", "Wavevectors q are in the reciprocal axes of the conventional cell.", "The remaining notes are on the crystal's structure and ground state.", "In a wide-gap oxide of Ti, V, Nb, Ta, Mo or W, the gap in r²SCAN is typically 0 to 15% below the measured edge of absorption, by our tests.", "r²SCAN can choose the wrong magnetic order, or give one to a crystal that really has none."], "caution": "Some of these results are doubtful; see the notes after them.", "structure": {"cell": {"a": 9.495, "b": 7.067, "c": 6.916, "beta": 97.53}, "sites": [["Gd", "4e", 0.0316, 0.1194, 0.228], ["Gd", "4e", 0.3489, 0.1442, 0.9716], ["Ti", "4e", 0.2992, 0.6027, 0.9733], ["O", "4e", 0.1035, 0.1198, 0.9134], ["O", "4e", 0.107, 0.6439, 0.9638], ["O", "4e", 0.2803, 0.0711, 0.2722], ["O", "4e", 0.3604, 0.0697, 0.653], ["O", "4e", 0.4042, 0.6815, 0.4821]], "relaxed_in": "r²SCAN", "starting_structure": "a calculated one from the Alexandria database"}, "values": {"conductivity_W_per_m_K": 1.8, "conductivity_by_axis_W_per_m_K": {"a": 1.6, "b": 2.1, "c": 1.7}, "isotopically_pure_conductivity_W_per_m_K": 1.8, "conductivity_in_100_nm_grains_W_per_m_K": 1.5, "conductivity_by_axis_within_one_100_nm_grain_W_per_m_K": {"a": 1.3, "b": 1.8, "c": 1.4}, "frequency_below_which_heat_is_carried_in_100_nm_grains_cm-1": {"50%": 53, "90%": 321}, "percent_of_heat_by_the_lowest_three_branches_in_100_nm_grains": 64, "lattice_thermal_diffusivity_mm2_per_s": 0.66, "isochoric_heat_capacity_MJ_per_m3_K": 2.68, "heat_carriers": {"median_free_path_nm": 16, "median_speed_km_per_s": 2.7, "median_lifetime_ps": 5.3, "percent_of_heat_capacity_that_carries_half_the_heat": 0.38}, "frequency_below_which_heat_is_carried_cm-1": {"50%": 41, "90%": 223}, "percent_of_heat_by_frequency_cm-1": {"0 to 50": 55, "50 to 100": 26, "100 to 150": 6, "150 to 200": 2, "200 to 250": 1, "250 to 300": 1, "300 to 350": 2, "350 to 400": 1, "400 to 450": 1, "over 450": 4}, "percent_of_heat_by_branch": {"1": 29, "2": 28, "3": 14, "4": 5, "5": 2, "6": 1, "7 to 96": 22}, "modes_that_carry_the_most_heat": [{"branch": 1, "at": "q = (0, 0, 1/7)", "equivalent_wavevectors": 2, "frequency_cm-1": 14, "speed_km_per_s": 2.9, "lifetime_ps": 38, "percent_of_heat": 4.5}, {"branch": 3, "at": "q = (0, 1/5, 0)", "equivalent_wavevectors": 2, "frequency_cm-1": 57, "speed_km_per_s": 5.4, "lifetime_ps": 7.3, "percent_of_heat": 4.5}, {"branch": 2, "at": "q = (1/5, 0, 0)", "equivalent_wavevectors": 2, "frequency_cm-1": 22, "speed_km_per_s": 3.0, "lifetime_ps": 32, "percent_of_heat": 4.2}, {"branch": 2, "at": "q = (0, 0, 1/7)", "equivalent_wavevectors": 2, "frequency_cm-1": 20, "speed_km_per_s": 2.8, "lifetime_ps": 32, "percent_of_heat": 3.6}, {"branch": 1, "at": "q = (0, 1/5, 1/7)", "equivalent_wavevectors": 4, "frequency_cm-1": 32, "speed_km_per_s": 2.9, "lifetime_ps": 12, "percent_of_heat": 3.4}, {"branch": 1, "at": "q = (1/5, 1/5, 0)", "equivalent_wavevectors": 4, "frequency_cm-1": 28, "speed_km_per_s": 2.7, "lifetime_ps": 14, "percent_of_heat": 3.2}, {"branch": 2, "at": "q = (0, 1/5, 0)", "equivalent_wavevectors": 2, "frequency_cm-1": 29, "speed_km_per_s": 3.1, "lifetime_ps": 16, "percent_of_heat": 3.2}, {"branch": 1, "at": "q = (0, 1/5, 0)", "equivalent_wavevectors": 2, "frequency_cm-1": 27, "speed_km_per_s": 2.8, "lifetime_ps": 20, "percent_of_heat": 3.2}], "heat_capacity_weighted_anharmonic_linewidth_percent_of_frequency": 5.8, "cubic_forces_at_classical_thermal_displacements_percent_of_harmonic": 21, "four_phonon_percent_of_heat_carrying_phonons_scattering": 15, "tunnelling_percent_of_conductivity": 37}, "ground_state": {"method": "r²SCAN", "program": "dft", "energy_above_hull_meV_per_atom": 48, "magnetic_order": "antiferromagnetic", "kind_of_order_is_decided_in_this_method": false}, "notes_on_the_results": {"notes": ["The conductivity would be 12% higher without four-phonon scattering, and unchanged in the relaxation-time approximation.", "Our own correction for the longest sound waves, which phono3py's mesh samples poorly, gives 13% of the conductivity.", "The grains' walls are taken to scatter every phonon. The conductivity in grains includes 0.65 W/(m K) of tunnelling, which was calculated again with the walls' scattering added to the modes' widths. The values by axis within one grain include tunnelling.", "Tunnelling isn't calculated again for the mean values without four-phonon scattering and with one isotope of each element, but is held at 0.65 W/(m K).", "By the fitted force constants, the lowest optical mode at Γ is 58 cm⁻¹, moving the atoms mostly along c, with 71% of its kinetic energy on Gd (65% on Gd2), 14% on O and 14% on Ti; and the lowest mode of the waves that double the cell, at q = (1/2, 0, 0), is 15 cm⁻¹, moving the atoms mostly along c, with 72% of its kinetic energy on Gd (36% on Gd2 and 36% on Gd1), 16% on O and 12% on Ti. Under 40 cm⁻¹ the fit can be off by tens of cm⁻¹, and can hide a weak instability. A mode can be low because its atoms are heavy, so these shares needn't show which atom is held most loosely.", "At 600 K its phonons are strongly damped. Heat then also shifts their frequencies, which is left out, and can change the value by a third or more.", "A separate calculation of its harmonic spectrum, by frozen waves, found no imaginary mode at its own wavevectors.", "The remaining notes are on the crystal's structure and ground state.", "The crystal lies 48 meV per atom above another structure of this formula, one from the Materials Project in space group Pnma.", "The magnetic order is undecided, since the lowest states are too close to rank with confidence."]}, "run_times": {"this_property": ["Drawing of randomly displaced supercells: 4 s on 4 vCPUs (Intel Xeon).", "r²SCAN single point, 74 runs (spin-polarised): from 26 s (96 atoms, 2 k-points) to 3.2 min (160 atoms, 6 k-points) on 16 vCPUs (AMD EPYC), summing to 84 min.", "PBEsol single point (32 atoms, 24 k-points, spin-polarised): 43 s on 4 vCPUs (AMD EPYC).", "PBEsol single point (32 atoms, 90 k-points, spin-polarised): 45 s on 16 vCPUs (AMD EPYC).", "PBEsol relaxation (32 atoms, 24 k-points, spin-polarised, 7 steps): 40 s on 16 vCPUs (AMD EPYC).", "PBEsol single point with band energies, 2 runs (32 atoms, 90 k-points, spin-polarised): 76 s (bands at 35 k-points) and 91 s (bands at 71 k-points) on 16 vCPUs (AMD EPYC).", "PBEsol DFPT permittivity and Born charges with their ground state (32 atoms, 24 k-points, further k-points of its own for the field's response, spin-polarised): 1.7 min on 16 vCPUs (AMD EPYC).", "phono3py and FourPhonon, phonon Boltzmann transport with three-phonon scattering and randomly sampled four-phonon processes, after a fit of force constants to given forces (32 atoms, 175 three-phonon q-points): 10 min on 16 vCPUs (AMD EPYC).", "Together these used 27 vCPU-hours."]}}